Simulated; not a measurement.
{"formula": "VAs", "space_group": "Cmcm", "property": "phonon spectrum", "method": {"name": "harmonic phonons by finite displacements in r²SCAN", "program": "The DFT code for the forces and phonopy 4.13 for the interpolation, with our own scripts for the force constants and sums", "known_error": "In our tests on crystals that r²SCAN makes magnetic metals, the highest optical frequency at Γ, without any longitudinal shift, was typically 4% from the measured one and at worst 19% (12 crystals), but it gave a stable ferromagnet (hcp Co) a large imaginary mode in two programs."}, "notes": ["The force constants are from frozen waves at 12 distinct wavevectors, on a superlattice that is at least 12 Å across.", "The electrons are smeared by 0.15 eV, which weakens any anomaly that comes from the Fermi surface.", "The sums over the modes are given whether or not the crystal survives to each temperature, and leave out anharmonicity, thermal expansion, the electrons' part and the spins' part.", "The k-points can move a metal's low modes far: in our tests a denser mesh raised one by half in one metal, and made a large imaginary one real in another.", "An instability that the Fermi surface causes between the calculated wavevectors could be missed, as could a weak one to a uniform strain.", "The Debye temperature is that of a Debye spectrum with the same mean frequency, and can lie far from the usual one, which rests on the sound waves.", "The dispersion's lines are in the reciprocal axes of the conventional cell, and run from Γ up to the wave that doubles the primitive cell. A point with * is interpolated, which is least sure for the lowest branches, and can make a real mode imaginary.", "Wavevectors q are in the reciprocal axes of the conventional cell. After ≡ comes the shortest equivalent one.", "The remaining notes are on the crystal's structure and ground state.", "A non-collinear magnetic order, of which none was calculated, may be lower.", "r²SCAN can give a metal moments that are too large, or that the real one lacks, and can choose the wrong order.", "r²SCAN's large moments on V made several metals' volumes over 5% too large in our tests."], "caution": "The crystal's structure or ground state is in some doubt; see the notes after the results.", "values": {"has_imaginary_modes": false, "highest_frequency_cm-1": 332, "optical_frequencies_at_gamma_cm-1": [183, 190, 217, 218, 222, 252, 271, 279, 327], "frequencies_at_zone_boundary_cm-1": {"q = (1, 0, 0) ≡ (0, 1, 0)": [57, 116, 170, 188, 195, 202, 211, 213, 226, 238, 257, 332], "q = (1/2, 1/2, 0)": [98, 118, 172, 196, 203, 216, 220, 223, 234, 262, 268, 318], "q = (0, 0, 1/2)": [116, 116, 117, 117, 153, 153, 248, 248, 260, 260, 296, 296], "q = (1, 0, 1/2) ≡ (0, 1, 1/2)": [128, 128, 139, 139, 182, 182, 231, 231, 247, 247, 292, 292], "q = (1/2, 1/2, 1/2)": [148, 148, 152, 152, 186, 186, 248, 248, 254, 254, 284, 284]}, "dispersion_cm-1": {"(ζ, 0, 0)": {"ζ = 0": [0, 0, 0, 183, 190, 217, 218, 222, 252, 271, 279, 327], "ζ = 1/4*": [71, 103, 116, 171, 186, 195, 218, 247, 260, 260, 274, 317], "ζ = 1/2*": [129, 137, 165, 170, 172, 213, 220, 250, 252, 254, 258, 317], "ζ = 3/4*": [111, 152, 161, 165, 171, 218, 226, 232, 236, 252, 261, 323], "ζ = 1": [57, 116, 170, 188, 195, 202, 211, 213, 226, 238, 257, 332]}, "(0, ζ, 0)": {"ζ = 0": [0, 0, 0, 183, 190, 217, 218, 222, 252, 271, 279, 327], "ζ = 1/4*": [40, 63, 64, 184, 188, 188, 213, 241, 252, 266, 276, 328], "ζ = 1/2*": [76, 116, 122, 148, 183, 186, 205, 249, 249, 255, 266, 329], "ζ = 3/4*": [88, 104, 169, 173, 182, 188, 198, 234, 242, 249, 257, 331], "ζ = 1": [57, 116, 170, 188, 195, 202, 211, 213, 226, 238, 257, 332]}, "(0, 0, ζ)": {"ζ = 0": [0, 0, 0, 183, 190, 217, 218, 222, 252, 271, 279, 327], "ζ = 1/8*": [31, 32, 41, 175, 181, 217, 223, 226, 252, 272, 278, 325], "ζ = 1/4*": [62, 62, 80, 159, 163, 204, 233, 238, 252, 274, 277, 318], "ζ = 3/8*": [90, 91, 118, 138, 142, 182, 242, 250, 251, 268, 286, 307], "ζ = 1/2": [116, 116, 117, 117, 153, 153, 248, 248, 260, 260, 296, 296]}}, "density_of_states": {"bin_width_cm-1": 20, "percent_of_modes": [0, 0, 1, 1, 3, 7, 8, 6, 9, 10, 8, 10, 19, 10, 3, 5, 2]}, "mean_frequency_cm-1": 206, "mean_frequency_by_element_cm-1": {"V": 221, "As": 190}, "debye_temperature_of_the_mean_frequency_K": 394, "widest_gap_cm-1": 0, "zero_point_energy_meV_per_atom": 38.2, "vibrational_free_energy_meV_per_atom": {"50 K": 38, "100 K": 36, "200 K": 22, "298 K": -2, "600 K": -117, "1000 K": -329}, "vibrational_entropy_J_per_K_mol_atoms": {"50 K": 1.4, "100 K": 7.1, "200 K": 19.0, "298 K": 27.7, "600 K": 44.4, "1000 K": 56.9}, "isochoric_heat_capacity_J_per_K_mol_atoms": {"50 K": 4.0, "100 K": 12.9, "200 K": 20.6, "298 K": 22.8, "600 K": 24.4, "1000 K": 24.7}, "isochoric_specific_heat_at_298_K_J_per_g_K": 0.363, "mean_on_site_force_constant_N_per_m": {"V": 159, "As": 174}, "rms_displacement_along_one_axis_at_298_K_Å": {"V": 0.072, "As": 0.067}, "rms_displacement_along_one_axis_at_0_K_Å": {"V": 0.042, "As": 0.037}, "rms_displacement_by_axis_at_298_K_Å": {"V": {"a": 0.074, "b": 0.079, "c": 0.06}, "As": {"a": 0.066, "b": 0.067, "c": 0.067}}}, "structure": {"cell": {"a": 3.453, "b": 6.127, "c": 6.186}, "sites": [["V", "4a", 0, 0, 0], ["As", "4c", 0, 0.3328, 0.25]], "relaxed_in": "r²SCAN", "starting_structure": "a calculated one from the Materials Project"}, "ground_state": {"method": "r²SCAN", "program": "dft", "energy_above_hull_meV_per_atom": 0, "magnetic_order": "antiferromagnetic"}, "notes_on_the_results": {"notes": ["The zone's boundary is listed only where a wave doubles the cell. The softest mode there has 57% of its kinetic energy on V and 43% on As. V moves furthest.", "The spectrum has no gap wider than 6 cm⁻¹.", "The forces are those of its calculated antiferromagnetic order at 0 K.", "The remaining notes are on the crystal's structure and ground state.", "The crystal's relaxation moved far from the starting structure.", "The crystal's relaxation began in space group Pnma with 8 atoms in the primitive cell, and ended within 0.03 Å of the higher symmetry of space group Cmcm."]}, "run_times": {"this_property": ["r²SCAN single point, 39 runs (spin-polarised): from 11 s (8 atoms, 1,080 k-points) to 9.7 min (48 atoms, 180 k-points) on 16 vCPUs, summing to 2.1 h.", "phonopy, phonon spectrum and thermal properties from given force constants (4 atoms): 1 s on 4 vCPUs (AMD EPYC).", "phonopy, phonon density of states from given force constants (4 atoms): 1 s on 4 vCPUs (AMD EPYC).", "phonopy, phonon dispersion from given force constants (4 atoms): 1 s on 4 vCPUs (AMD EPYC).", "Together these used 33 vCPU-hours."]}}